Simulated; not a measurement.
{"material": "Ba(110) on Sr-ended SrHfO₃(101) (orthorhombic perovskite structure)", "family": "metal films on oxides and halides", "design": {"metal": "Ba(110)", "substrate": "SrHfO3(101):Sr"}, "interface": "Ba(110) on Sr-ended SrHfO₃(101) (orthorhombic perovskite structure)", "metal_structure": "bcc", "model": "A clean film on a clean face, at 0 K. It is strained to a common cell with at least six of its atoms to a layer, and never to a smaller one or a multiple of that, even where the two lattices match, so it usually meets the face at many different sites. The work of adhesion is the work to part them, or twice the metal's surface energy if that is less. The contact angle follows from it by the Young–Dupré equation.", "method": "r²SCAN+rVV10 with PAW at 450 eV, in the DFT code. The learned potential PET-MAD searched for the face's reconstruction and the film's placing, and DFT relaxed the lowest that it found, with the ceramic's lower half held and the film's outer layers rigid. There is no dipole correction. Each material's crystal and surface energy, and an insulator's band edges, were calculated once beforehand, and aren't among this design's timed runs.", "check_against_measurements": {"summary": "The work of adhesion was compared with published wetting, mostly read at second hand (Harding 1970, Ogino 1973, Li 1992, Gladkikh 2015, and others). Nearly all is of liquid drops, whose works were divided by 0.78, the median ratio of the liquids' measured tensions to the calculated surface energies. On 46 pairs, changes were 0.73 J/m² off, against 0.84 for predicting none, but changes of substrate alone were no better than predicting none, and Fe, Co and Ni on silica came out about 1 J/m² too low. So the least change is supported only for a change of metal. A single contact angle, fitted to all pairs, does better, at 0.60. Pairs that reacted in the laboratory were left out, though some are allowed here, such as Ti on MgO. The angle was not scored, and the height and the barrier are unchecked. Three pairs that were found later, on Y₂O₃ and BaTiO₃, were missed by 0.4 to 0.6 J/m², and leave those figures nearly as they are. Only 16 of the listed crystals were compared, so the rest are unchecked, as are films of Sb, Bi and compounds.", "properties": {"work of adhesion": {"bar": "missed, with an error in a change of 0.73 J/m² where at most 0.45 was allowed, and 73% of signs right where 80% were needed", "least_change_taken_as_resolved": "0.8 J/m²"}}, "failed": {"a work of adhesion's change between two substrates": "an error in a change of 0.68 J/m², against a bar of 0.45 and 0.60 for predicting no change"}}, "known_limit": "The work to part is the strained film's, while the metal's surface energy is the unstrained one. The contact angle, the cap on the work of adhesion and any interface energy therefore mix the two, and may be biased where the strain changes the film's area by over 5%, as it does in this cell. The size of that bias wasn't calculated.", "warnings": ["This face's ending names its highest atoms, or an ionic crystal's highest cation, which needn't make up its whole outer plane.", "To fit the cell, the film is strained by over 7% in one direction, far more than a thick film would hold. The work to part is that strained film's, while the metal's surface energy, which sets the contact angle and caps the work of adhesion, is the unstrained one."], "caution": "Some of these results are doubtful; see the notes after them.", "work_of_adhesion_J_per_m2": 0.8, "work_to_part_J_per_m2": 0.91, "work_to_part_before_sides_relax_J_per_m2": 1.05, "work_to_part_by_PET_MAD_J_per_m2": 0.66, "given_back_as_sides_relax_J_per_m2": {"film": 0.09, "ceramic": 0.04}, "contact_angle_degrees": 0, "metal_surface_energy_J_per_m2": 0.4, "ceramic_surface_energy_mean_of_both_faces_J_per_m2": 1.5, "first_layer_above_highest_ceramic_atom_angstrom": 2.63, "first_layer_to_nearest_ceramic_atom": {"Ba–O": {"least_angstrom": 2.63, "mean_angstrom": 2.66, "film_atoms": 8, "film_atoms_near_the_least": 8, "near_means_within_angstrom": 0.35}, "Ba–Hf": {"least_angstrom": 4.65, "mean_angstrom": 4.68, "film_atoms": 8, "film_atoms_near_the_least": 8, "near_means_within_angstrom": 0.35}, "Ba–Sr": {"least_angstrom": 3.9, "mean_angstrom": 3.94, "film_atoms": 8, "film_atoms_near_the_least": 8, "near_means_within_angstrom": 0.35}}, "in_the_top_angstrom_of_a_cell_of_the_bare_face": "4 O and 4 Sr", "area_angstrom2": 132.8, "film_principal_strains": [0.0183, -0.0813], "angle_as_laid_between_film_shortest_in_plane_bond_and_face_shortest_repeat_degrees": 0.0, "k_mesh": [3, 2, 1], "electron_barrier_with_HSE06_edges_eV": 1.13, "ceramic_HSE06_gap_on_its_mesh_eV": 5.88, "barrier_range_over_the_middle_atoms_eV": 0.32, "barrier_definition": "The bulk's HSE06 conduction edge, lined up on the electrostatic potential at the slab's middle atoms, less the slab's r²SCAN+rVV10 Fermi level. The range is the span of those atoms' line-ups. That span is between single sites of a thin, relaxed slab, and isn't the mean's error. In 173 test designs the innermost atoms alone moved the mean by at most about 0.25 eV.", "bulk_HSE06_and_r2SCAN_edges_seconds_on_16_CPUs": 79, "crystals": ["SrHfO₃ is indexed in Pnma, with a = 5.781 Å, b = 8.139 Å, c = 5.754 Å, as DFT relaxed it. It started from the Materials Project's entry mp-3378, which PET-MAD relaxed first."], "registry": "Every atom of the first layer ends atop one O of the ceramic, within 0.41 Å sideways.", "structure_relaxed_by_PET_MAD": {"cell_angstrom": [[-8.156, 0.0, 0.0], [0.0, -16.279, 0.0], [0.0, 0.0, 34.827]], "elements": ["O", "O", "O", "O", "O", "O", "O", "O", "Hf", "Hf", "Hf", "Hf", "Hf", "Hf", "Hf", "Hf", "O", "O", "O", "O", "O", "O", "O", "O", "Sr", "Sr", "Sr", "Sr", "O", "O", "O", "O", "O", "O", "O", "O", "Sr", "Sr", "Sr", "Sr", "O", "O", "O", "O", "O", "O", "O", "O", "Hf", "Hf", "Hf", "Hf", "Hf", "Hf", "Hf", "Hf", "O", "O", "O", "O", "O", "O", "O", "O", "Sr", "Sr", "Sr", "Sr", "O", "O", "O", "O", "O", "O", "O", "O", "Sr", "Sr", "Sr", "Sr", "O", "O", "O", "O", "O", "O", "O", "O", "Hf", "Hf", "Hf", "Hf", "Hf", "Hf", "Hf", "Hf", "O", "O", "O", "O", "O", "O", "O", "O", "Sr", "Sr", "Sr", "Sr", "O", "O", "O", "O", "O", "O", "O", "O", "Sr", "Sr", "Sr", "Sr", "Ba", "Ba", "Ba", "Ba", "Ba", "Ba", "Ba", "Ba", "Ba", "Ba", "Ba", "Ba", "Ba", "Ba", "Ba", "Ba", "Ba", "Ba", "Ba", "Ba", "Ba", "Ba", "Ba", "Ba", "Ba", "Ba", "Ba", "Ba", "Ba", "Ba", "Ba", "Ba"], "positions_angstrom": [[-6.122, -6.101, 5.5], [-6.122, -14.24, 5.5], [-4.033, -4.011, 5.71], [-4.033, -12.15, 5.71], [-4.033, -0.052, 5.711], [-4.033, -8.192, 5.711], [-1.865, -2.032, 5.634], [-1.865, -10.171, 5.634], [-6.05, -8.076, 5.914], [-6.05, -16.215, 5.914], [-2.015, -8.168, 5.94], [-2.015, -0.028, 5.94], [-2.015, -4.036, 5.939], [-2.015, -12.176, 5.939], [-6.05, -4.127, 5.914], [-6.05, -12.266, 5.914], [-2.011, -6.102, 6.118], [-2.011, -14.241, 6.118], [-8.111, -8.092, 6.132], [-8.111, -16.231, 6.132], [-8.111, -4.111, 6.132], [-8.111, -12.25, 6.132], [-6.13, -2.032, 6.062], [-6.13, -10.171, 6.062], [-4.105, -2.033, 7.646], [-4.105, -10.172, 7.646], [-8.143, -2.033, 7.68], [-8.143, -10.172, 7.68], [-5.843, -4.383, 7.849], [-5.843, -12.522, 7.849], [-5.844, -7.82, 7.849], [-5.844, -15.959, 7.849], [-2.254, -0.288, 7.866], [-2.254, -8.427, 7.866], [-2.255, -3.78, 7.866], [-2.255, -11.919, 7.866], [-8.049, -6.101, 7.774], [-8.049, -14.241, 7.774], [-3.907, -6.102, 7.86], [-3.907, -14.242, 7.86], [-1.764, -6.104, 9.518], [-1.764, -14.243, 9.518], [-8.105, -3.754, 9.659], [-8.105, -11.894, 9.659], [-8.106, -0.316, 9.66], [-8.106, -8.455, 9.66], [-5.722, -2.034, 9.631], [-5.722, -10.173, 9.631], [-1.977, -8.132, 9.923], [-1.977, -16.271, 9.923], [-6.075, -8.134, 9.916], [-6.075, -16.273, 9.916], [-6.074, -4.074, 9.916], [-6.074, -12.213, 9.916], [-1.978, -4.076, 9.923], [-1.978, -12.216, 9.923], [-6.416, -6.104, 10.115], [-6.416, -14.244, 10.115], [-4.029, -7.838, 10.154], [-4.029, -15.977, 10.154], [-4.029, -4.371, 10.154], [-4.029, -12.51, 10.154], [-2.215, -2.035, 10.237], [-2.215, -10.174, 10.237], [-0.02, -2.033, 11.766], [-0.016, -10.175, 11.766], [-4.139, -2.035, 11.818], [-4.137, -10.17, 11.82], [-1.768, -4.397, 11.965], [-1.742, -12.528, 11.962], [-1.76, -7.814, 11.964], [-1.746, -15.959, 11.962], [-6.277, -0.301, 11.97], [-6.268, -8.442, 11.97], [-6.279, -3.77, 11.97], [-6.266, -11.907, 11.971], [-3.914, -6.105, 11.956], [-3.904, -14.242, 11.961], [-8.031, -6.102, 12.011], [-8.023, -14.242, 12.014], [-5.774, -6.102, 13.737], [-5.771, -14.244, 13.741], [-4.013, -3.765, 13.848], [-3.987, -11.9, 13.837], [-4.0, -0.31, 13.827], [-3.999, -8.444, 13.849], [-1.625, -2.035, 13.755], [-1.62, -10.173, 13.759], [-6.05, -8.158, 14.03], [-6.048, -0.022, 14.026], [-6.065, -4.048, 14.028], [-6.034, -12.185, 14.027], [-1.968, -8.135, 14.022], [-1.965, -16.275, 14.018], [-1.981, -4.072, 14.02], [-1.954, -12.213, 14.019], [-2.256, -6.104, 14.281], [-2.258, -14.243, 14.249], [-8.077, -7.858, 14.194], [-8.076, -15.996, 14.214], [-8.092, -4.352, 14.198], [-8.064, -12.488, 14.205], [-6.261, -2.034, 14.391], [-6.24, -10.173, 14.395], [-4.018, -2.025, 15.803], [-3.976, -10.182, 15.803], [-0.137, -2.045, 15.82], [-0.106, -10.173, 15.819], [-5.935, -4.378, 16.1], [-5.863, -12.515, 16.097], [-5.906, -7.826, 16.099], [-5.867, -15.977, 16.097], [-2.097, -0.312, 16.079], [-2.062, -8.457, 16.085], [-2.099, -3.753, 16.084], [-2.051, -11.903, 16.085], [-7.972, -6.108, 15.901], [-7.899, -14.235, 15.909], [-4.134, -6.093, 15.873], [-4.084, -14.251, 15.876], [-10.006, -12.195, 18.725], [-14.059, -12.216, 18.736], [-10.145, -16.315, 18.7], [-10.291, -20.328, 18.71], [-10.154, -24.449, 18.713], [-6.038, -16.278, 18.72], [-14.349, -20.358, 18.733], [-14.202, -24.419, 18.725], [-7.788, -10.183, 22.281], [-11.857, -10.184, 22.282], [-11.302, -14.29, 22.239], [-8.983, -18.309, 22.24], [-8.407, -22.41, 22.267], [-15.375, -14.288, 22.236], [-13.052, -18.309, 22.244], [-12.491, -22.409, 22.28], [-9.12, -12.232, 25.785], [-13.198, -12.232, 25.785], [-12.178, -16.302, 25.785], [-11.159, -20.372, 25.785], [-10.139, -24.441, 25.785], [-8.1, -16.302, 25.785], [-15.237, -20.372, 25.785], [-14.217, -24.441, 25.785], [-7.59, -10.198, 29.327], [-11.668, -10.198, 29.327], [-10.649, -14.267, 29.327], [-9.629, -18.337, 29.327], [-8.61, -22.406, 29.327], [-14.727, -14.267, 29.327], [-13.707, -18.337, 29.327], [-12.688, -22.406, 29.327]]}, "structure_relaxed_by_DFT": {"cell_angstrom": [[-8.156, 0.0, 0.0], [0.0, -16.279, 0.0], [0.0, 0.0, 34.827]], "elements": ["O", "O", "O", "O", "O", "O", "O", "O", "Hf", "Hf", "Hf", "Hf", "Hf", "Hf", "Hf", "Hf", "O", "O", "O", "O", "O", "O", "O", "O", "Sr", "Sr", "Sr", "Sr", "O", "O", "O", "O", "O", "O", "O", "O", "Sr", "Sr", "Sr", "Sr", "O", "O", "O", "O", "O", "O", "O", "O", "Hf", "Hf", "Hf", "Hf", "Hf", "Hf", "Hf", "Hf", "O", "O", "O", "O", "O", "O", "O", "O", "Sr", "Sr", "Sr", "Sr", "O", "O", "O", "O", "O", "O", "O", "O", "Sr", "Sr", "Sr", "Sr", "O", "O", "O", "O", "O", "O", "O", "O", "Hf", "Hf", "Hf", "Hf", "Hf", "Hf", "Hf", "Hf", "O", "O", "O", "O", "O", "O", "O", "O", "Sr", "Sr", "Sr", "Sr", "O", "O", "O", "O", "O", "O", "O", "O", "Sr", "Sr", "Sr", "Sr", "Ba", "Ba", "Ba", "Ba", "Ba", "Ba", "Ba", "Ba", "Ba", "Ba", "Ba", "Ba", "Ba", "Ba", "Ba", "Ba", "Ba", "Ba", "Ba", "Ba", "Ba", "Ba", "Ba", "Ba", "Ba", "Ba", "Ba", "Ba", "Ba", "Ba", "Ba", "Ba"], "positions_angstrom": [[-6.122, -6.101, 5.5], [-6.122, -14.24, 5.5], [-4.033, -4.011, 5.71], [-4.033, -12.15, 5.71], [-4.033, -0.052, 5.711], [-4.033, -8.192, 5.711], [-1.865, -2.032, 5.634], [-1.865, -10.171, 5.634], [-6.05, -8.076, 5.914], [-6.05, -16.215, 5.914], [-2.015, -8.168, 5.94], [-2.015, -0.028, 5.94], [-2.015, -4.036, 5.939], [-2.015, -12.176, 5.939], [-6.05, -4.127, 5.914], [-6.05, -12.266, 5.914], [-2.011, -6.102, 6.118], [-2.011, -14.241, 6.118], [-8.111, -8.092, 6.132], [-8.111, -16.231, 6.132], [-8.111, -4.111, 6.132], [-8.111, -12.25, 6.132], [-6.13, -2.032, 6.062], [-6.13, -10.171, 6.062], [-4.105, -2.033, 7.646], [-4.105, -10.172, 7.646], [-8.143, -2.033, 7.68], [-8.143, -10.172, 7.68], [-5.843, -4.383, 7.849], [-5.843, -12.522, 7.849], [-5.844, -7.82, 7.849], [-5.844, -15.959, 7.849], [-2.254, -0.288, 7.866], [-2.254, -8.427, 7.866], [-2.255, -3.78, 7.866], [-2.255, -11.919, 7.866], [-8.049, -6.101, 7.774], [-8.049, -14.241, 7.774], [-3.907, -6.102, 7.86], [-3.907, -14.242, 7.86], [-1.764, -6.104, 9.518], [-1.764, -14.243, 9.518], [-8.105, -3.754, 9.659], [-8.105, -11.894, 9.659], [-8.106, -0.316, 9.66], [-8.106, -8.455, 9.66], [-5.722, -2.034, 9.631], [-5.722, -10.173, 9.631], [-1.977, -8.132, 9.923], [-1.977, -16.271, 9.923], [-6.075, -8.134, 9.916], [-6.075, -16.273, 9.916], [-6.074, -4.074, 9.916], [-6.074, -12.213, 9.916], [-1.978, -4.076, 9.923], [-1.978, -12.216, 9.923], [-6.416, -6.104, 10.115], [-6.416, -14.244, 10.115], [-4.029, -7.838, 10.154], [-4.029, -15.977, 10.154], [-4.029, -4.371, 10.154], [-4.029, -12.51, 10.154], [-2.215, -2.035, 10.237], [-2.215, -10.174, 10.237], [-0.021, -2.035, 11.781], [-0.016, -10.174, 11.783], [-4.148, -2.037, 11.829], [-4.144, -10.172, 11.831], [-1.757, -4.397, 11.937], [-1.735, -12.531, 11.935], [-1.751, -7.814, 11.936], [-1.739, -15.958, 11.936], [-6.293, -0.303, 11.939], [-6.286, -8.441, 11.939], [-6.298, -3.769, 11.939], [-6.28, -11.904, 11.939], [-3.915, -6.106, 11.976], [-3.906, -14.243, 11.978], [-8.03, -6.106, 12.031], [-8.021, -14.245, 12.036], [-5.823, -6.104, 13.681], [-5.822, -14.245, 13.68], [-4.03, -3.794, 13.77], [-4.001, -11.936, 13.766], [-4.014, -0.277, 13.758], [-4.016, -8.415, 13.777], [-1.668, -2.039, 13.706], [-1.67, -10.174, 13.709], [-6.057, -8.152, 14.015], [-6.055, -0.015, 14.011], [-6.072, -4.06, 14.014], [-6.04, -12.195, 14.013], [-1.984, -8.141, 14.003], [-1.979, -16.284, 14.001], [-1.997, -4.071, 14.002], [-1.966, -12.209, 14.002], [-2.267, -6.106, 14.214], [-2.247, -14.246, 14.201], [-8.092, -7.876, 14.162], [-8.089, -16.016, 14.185], [-8.106, -4.339, 14.171], [-8.075, -12.471, 14.172], [-6.275, -2.036, 14.323], [-6.254, -10.175, 14.321], [-4.048, -2.034, 15.784], [-4.006, -10.183, 15.789], [-0.14, -2.052, 15.796], [-0.109, -10.164, 15.795], [-5.917, -4.38, 16.052], [-5.836, -12.515, 16.047], [-5.895, -7.829, 16.05], [-5.852, -15.968, 16.045], [-2.145, -0.326, 16.031], [-2.11, -8.454, 16.037], [-2.159, -3.758, 16.035], [-2.095, -11.896, 16.037], [-7.975, -6.114, 15.891], [-7.905, -14.235, 15.892], [-4.097, -6.095, 15.876], [-4.045, -14.248, 15.872], [-10.017, -12.164, 18.679], [-14.042, -12.235, 18.71], [-10.156, -16.343, 18.646], [-10.321, -20.29, 18.692], [-10.175, -24.473, 18.69], [-6.027, -16.258, 18.671], [-14.352, -20.362, 18.702], [-14.2, -24.404, 18.702], [-7.803, -10.192, 22.305], [-11.879, -10.198, 22.312], [-11.042, -14.266, 22.274], [-9.223, -18.319, 22.336], [-8.397, -22.387, 22.284], [-15.108, -14.265, 22.336], [-13.292, -18.325, 22.305], [-12.475, -22.39, 22.298], [-9.118, -12.227, 25.866], [-13.196, -12.227, 25.866], [-12.177, -16.296, 25.866], [-11.157, -20.366, 25.866], [-10.138, -24.436, 25.866], [-8.098, -16.296, 25.866], [-15.235, -20.366, 25.866], [-14.216, -24.436, 25.866], [-7.589, -10.192, 29.408], [-11.667, -10.192, 29.408], [-10.647, -14.262, 29.408], [-9.628, -18.331, 29.408], [-8.608, -22.401, 29.408], [-14.726, -14.262, 29.408], [-13.706, -18.331, 29.408], [-12.686, -22.401, 29.408]]}, "work_of_adhesion_is_capped": "The calculated work to part is larger than the metal's own work of cohesion, so the work of adhesion is the latter. The work to part is the interface's, and a margin of under about 0.1 J/m² doesn't settle which would break first.", "notes_on_the_results": {"warnings": ["The first layer's atoms have moved sideways against one another by 1.1 Å in rms, so that layer has turned or rearranged under the rest of the film, and the results are for that structure. In PET-MAD this placing takes 0.66 J/m² to part, against a median of 0.66 for all 16."]}, "run_times": ["search of a film's placings with PET-MAD (152 atoms): 216 s on 16 vCPUs (Intel Xeon).", "r²SCAN+rVV10 relaxation of a slab, 5 runs (32 to 152 atoms): 31 to 659 s each on 16 vCPUs (AMD EPYC, Intel Xeon).", "r²SCAN+rVV10 levels of a slab (152 atoms): 164 s on 16 vCPUs (AMD EPYC)."]}